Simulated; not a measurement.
{"title": "A matched pair for the selective deposition of Mo: MoCl₅, with aniline as the inhibitor, on Mo(110) and on nitrided HfO₂", "precursor": "MoCl₅ [molybdenum pentachloride]", "inhibitor": "aniline", "co-reactant": "H₂ [hydrogen]", "series": ["Selective deposition: MoCl₅ [molybdenum pentachloride], after aniline, on two surfaces. The first is bare Mo(110), and the second is each member in turn"], "method": "Plane-wave PAW DFT, on periodic slabs. Learned potentials quenched any glass and proposed the poses and paths, and r²SCAN+rVV10 refined the lowest, so it gives the structures, bond lengths and charges. The other functionals' energies are single points on those structures, with hybrids only where the slab has a gap. A lower pose or path may exist, and only a few sorts of first reaction were searched. On a layer those were up to three sorts at what is left of the surface, and one attack on the inhibitor.", "known_errors": "Such calculations failed our test of whether they predict a measured selectivity. A kinetic rule, which we fixed beforehand, turned their energies into a call of growth on one surface, on the other, or with no selectivity. It was right for 22 of 50 published cases (44%), where always saying “no selectivity” is right for 25. Of the 25 selective cases it got 6 and had 3 backwards, and it called 9 of the other 25 selective. Where all the functionals agreed it was right for 19 of 38. On 24 further cases it got 11, as does that same guess. This tests the slabs, the energies and that rule together, and says nothing of any one energy's accuracy. The simpler comparisons of rates that are given here weren't tested themselves, and neither they nor the methods' agreement should be read as a forecast of whether or where a film grows. Each surface is one small, ideal patch, which is taken to stay as it is. A rate is that of the most reactive site that was found, however scarce, so a face with few such sites can seem as reactive as one with many. Steps, grain boundaries, dirt, later reactions, the precursor's decomposition in the gas and the growth of nuclei are left out, so a ratio of first steps' rates isn't a film's selectivity. This method's transition states missed our check against measurements: r²SCAN+rVV10 put 18 of 19, mostly of small molecules on silicon and metals, lower against the gas than experiments do, and was off by 0.38 eV on average (76% of their mean size, or 3.7 decades in a rate at 250 °C), and rev-vdW-DF2 by 0.30 eV (59%). A second check judged r²SCAN+rVV10's mean errors by pass marks that we fixed beforehand. Its measurements are mostly of small molecules, and its desorptions mostly of weakly bound ones, near 200 K. The 55 free-energy barriers to desorption from metals were 22% off, mostly too high, which passes, but is no better than guessing one value for all (rev-vdW-DF2 was 30% off, mostly too low, and misses). Without Au and Ag r²SCAN+rVV10's error is 32%, which would miss. The 31 on bare oxides and graphite were 18% off, which passes (rev-vdW-DF2 was 29% off, and misses). The 20 prefactors of desorption were 1.5 decades off, mostly too high, which only just passes, but is no better than guessing one value for all. The 16 free-energy barriers to a first reaction on metals were 26% off, mostly too low, which misses (rev-vdW-DF2 was 26% off, mostly too low, and misses). The 14 free-energy barriers to a layer's decomposition on metals were 51% off, mostly too high, which misses, and is no better than guessing one value for all (rev-vdW-DF2 was 50% off, and misses). The worst was four times too high, in a perfect layer that left its fragments no free site, and 3 more layers gave no value. The 10 chances that a precursor reacts at a collision were 4.2 decades off, too high in 8, which misses, and is no better than guessing one value for all (rev-vdW-DF2 was 4.0 decades off, too high in 8, and misses). About half of those references are our estimates from the dose that saturates a face, whereas the calculation is for its best site. The 12 chances that H₂ or CH₄ reacts at a collision with a metal were 1.6 decades off, too high in 12, which passes (rev-vdW-DF2 was 1.0 decades off, too high in 10, and passes). The 43 full layers' densities were 27% off, which misses. On metals the outcome was right for 42 of 43 molecules that react on heating, and 18 of 27 that leave whole, which misses. Another 5 of its slowest cases hadn't ended. No rate was checked for a precursor of Mo, Ru or Hf, on a native oxide, or for any precursor on a layer. The nitrided HfO₂ slab isn't in its lowest form. The values here count from the slab as it was prepared, unless they say otherwise. We didn't test whether a state has taken a lower form.", "definitions": "Energies are electronic ones, in eV, with no zero-point term. A binding energy, a top and a reaction energy count from the surface and the molecule apart, and are negative where they lie lower. A reaction's top is its highest saddle, or what stands in for one, and its products may lie higher still. Its barrier is that top above the whole molecule's bound state, as it's given. No barrier was searched between that state and the gas or a path's start, so the desorption barrier is taken as the binding's size. A reaction's values are those of the site where its path was followed, and its product may lie lower at another. A table of the fastest reaction's rates takes each method's own fastest at each temperature. But on a layer each reaction's way in from the gas was followed too, and gives the top where it's the harder step. A layer's loss counts from the intact layer, with any co-reactant apart. It's that of one of the better-held molecules, so a weaker one may go sooner, and the last ones later. A method that has no value for it is given r²SCAN+rVV10's in the fates. Those and the uptakes are a freshly dosed layer's, before any co-reactant. A star marks what is bound to the surface, and ·H a molecule or ligand that has taken up a hydrogen.", "rates": {"about": "Rates are by transition-state theory, from each named method's energies on r²SCAN+rVV10's structures, with a value for each temperature. The spread is the range of the methods' logarithms. rev-vdW-DF2 and optB88-vdW are close kin, so their agreement shows little. Gases are ideal, with their translation, rigid rotation, symmetry number and spin. Calculated vibrations are r²SCAN+rVV10's harmonic ones, of the whole molecule and of the surface's light atoms that it engages. A small imaginary one counts as real, and any under 50 cm⁻¹ is raised to that. Vibrations from the clean face are r²SCAN+rVV10's harmonic ones for the same sort of state without the inhibitor, so they leave out any entropy that crowding takes. Estimated vibrations come from a rule of ours, which turns a gas's rigid motions into soft vibrations and is fitted to calculated ones, so their prefactors are only typical ones. On 919 calculated states, most of them outside that fit, it misses the free energy's thermal part by 12% on average (about 13-fold in a rate at 280 °C), and by far more with bulky ligands, so it's shifted to match a like calculated state where there is one. Every site is taken to cover 0.2 nm², to match the calculated one, to ignore its neighbours and to trap each molecule that strikes it while it's empty. Desorption follows from that by detailed balance. “At once” marks a constant over kT/h, about 10¹³ s⁻¹, where this theory fails and no spread is given. A reaction's rate is how fast an unreacted site is converted for good, if that were its only reaction. A product can fall back until its by-product leaves, or until a further step uses it up, which is assumed to take a second. Only the time that a site spends unreacted is counted, so a rate can exceed that step's. A reaction with no barrier, whose product lies below the bound molecule, is taken straight from the gas, with no wait as that molecule, so its rate is an upper limit. A layer's group that leaves as a molecule counts as lost only once it's in the gas. An H atom that splits off an arriving molecule on a metal is assumed not to return. The rate includes the wait for a molecule, so it can't exceed the collisions, and methods that all reach that limit may still differ on the barrier. Tunnelling, other conformers and a weakly bound molecule's free gliding are left out, so the spread isn't the whole error. These are single steps on an ideal face, and not rates of growth.", "celsius": [250, 400, 550], "pressures_Pa": {"precursor": 10, "inhibitor": 100, "co-reactant": 100}}, "surfaces": {"Mo(110)": {"is": "bare Mo(110)", "work_function_eV": {"r²SCAN+rVV10": 4.74}}, "nitrided HfO₂": {"is": "aminated monoclinic HfO₂(001), with 3.8 bridging NH₂ and 3.8 bridging OH per nm²", "slab's_band_edges_from_the_vacuum_eV": {"r²SCAN+rVV10": {"highest_filled": -6.02, "lowest_empty": -1.75}, "HSE06-D3(BJ)": {"highest_filled": -6.7, "lowest_empty": -1.33}}}}, "precursor_on_the_clean_surfaces": {"Mo(110)": {"cell": "1.12 nm², 64 atoms before the gas, 3×3 k-points and 510 eV", "doubts": ["Some of these results are doubtful; see the notes after them."], "whole_molecule": {"held_by": "4 bonds between its Mo and the face's Mo and 8 bonds between its Cl and the face's Mo", "shortest_distances_Å": {"its Mo to the face's Mo": 2.58, "its Cl to the face's Mo": 2.41}, "its_most_stretched_bond": "Mo–Cl, by 16%", "bader_charge_of_the_bound_molecule_e": -1.8, "binding_energy_eV": {"r²SCAN+rVV10": -6.78, "rev-vdW-DF2": -6.31, "optB88-vdW": -6.23, "spread": "0.55 eV (8%)"}, "vibrations": "calculated", "desorption": {"log10_prefactor_per_second_at_400_C": 17.4, "log10_rate_constant_per_second": {"r²SCAN+rVV10": [-46.6, -32.3, -23.3], "rev-vdW-DF2": [-42.0, -28.8, -20.4], "optB88-vdW": [-41.3, -28.2, -19.9], "spread": [5.3, 3.4]}}}, "fastest_reaction_by_r²SCAN+rVV10_at_400_C": {"equation": "MoCl₅ → MoCl₄* + Cl*", "doubts": ["Some of these results are doubtful; see the notes after them."], "sort": "scission of its Mo–Cl bond", "bader_charge_of_the_gas's_atoms_at_its_end_e": -2.19, "reaction_energy_eV": {"r²SCAN+rVV10": -7.56, "rev-vdW-DF2": -6.98, "optB88-vdW": -6.85, "spread": "0.71 eV (9%)"}, "vibrations": "calculated", "notes_on_the_results": {"doubts": ["No barrier was found on the path to its product, so its rate is an upper limit."]}}, "log10_rate_of_the_fastest_reaction_per_site_per_second": {"r²SCAN+rVV10": [4.0], "rev-vdW-DF2": [4.0], "optB88-vdW": [4.0]}, "notes_on_the_results": {"doubts": ["The search for poses also met a reacted state (MoCl₅ → MoCl₃* + Cl* + Cl*) at about -7.7 eV in r²SCAN+rVV10, below the bound molecule and every product on the surface that is given. No path to it is given, so the molecule may be held more firmly than these values and rates suggest."]}}, "nitrided HfO₂": {"cell": "1.06 nm², 128 atoms before the gas, 1×1 k-points and 540 eV", "doubts": ["Some of these results are doubtful; see the notes after them."], "whole_molecule": {"held_by": "1 bond between its Mo and the face's O, 2 bonds between its Cl and the face's Hf, 1 bond between its Mo and the face's N and 4 hydrogen bonds between its Cl and the face's H", "shortest_distances_Å": {"its Mo to the face's O": 1.94, "its Cl to the face's Hf": 2.65}, "its_most_stretched_bond": "Mo–Cl, by 22%", "bader_charge_of_the_bound_molecule_e": -0.4, "binding_energy_eV": {"r²SCAN+rVV10": -1.97, "rev-vdW-DF2": -1.54, "optB88-vdW": -1.75, "HSE06-D3(BJ)": -2.19, "spread": "0.65 eV (33%)"}, "vibrations": "calculated", "desorption": {"log10_prefactor_per_second_at_400_C": 18.4, "log10_rate_constant_per_second": {"r²SCAN+rVV10": [0.8, 4.7, 7.2], "rev-vdW-DF2": [4.9, 7.9, 9.8], "optB88-vdW": [2.9, 6.3, 8.5], "HSE06-D3(BJ)": [-1.3, 3.1, 5.9], "spread": [6.2, 4.8, 3.9]}}}, "fastest_reaction_by_r²SCAN+rVV10_at_400_C": {"equation": "O–H* + MoCl₅ → O–MoCl₄* + HCl", "sort": "exchange of its Cl with the face's O–H", "lengths_at_its_top_Å": {"O–H, parting": 1.85, "H–Cl, forming": 1.34, "Mo–O, forming": 1.89}, "barrier_eV": {"r²SCAN+rVV10": 0.62, "rev-vdW-DF2": 0.56, "optB88-vdW": 0.53, "HSE06-D3(BJ)": 0.65, "spread": "0.12 eV (19%)"}, "top_eV": {"r²SCAN+rVV10": -1.35, "rev-vdW-DF2": -0.99, "optB88-vdW": -1.22, "HSE06-D3(BJ)": -1.54, "spread": "0.55 eV (41%)"}, "reaction_energy_with_the_by_product_in_the_gas_eV": {"r²SCAN+rVV10": -1.07, "rev-vdW-DF2": -0.84, "optB88-vdW": -1.03, "HSE06-D3(BJ)": -1.27, "spread": "0.43 eV (40%)"}, "the_same_with_the_product_settled_to_a_lower_form_which_the_rates_do_not_use_eV": {"r²SCAN+rVV10": -1.25, "rev-vdW-DF2": -0.88, "optB88-vdW": -1.02, "HSE06-D3(BJ)": -1.52, "spread": "0.64 eV (51%)"}, "vibrations": "calculated and estimated", "log10_prefactor_per_second_at_400_C": 13.8}, "log10_rate_of_the_fastest_reaction_per_site_per_second": {"r²SCAN+rVV10": [4.0], "rev-vdW-DF2": [3.9], "optB88-vdW": [4.0], "HSE06-D3(BJ)": [4.0]}, "other_reactions": [{"equation": "MoCl₅ → MoCl₄* + Cl*", "no_result": "DFT followed it, but its top, its product or its rate was unsound, so its values are left out. As calculated it wasn't clearly faster than those that are given, though it might be."}, {"equation": "N–H* + MoCl₅ → N–MoCl₄* + HCl", "r²SCAN+rVV10": {"reaction_energy_with_the_by_product_in_the_gas_eV": -1.8}}], "notes_on_the_results": {"doubts": ["The bound molecule has a bond far longer than in the gas (Mo–Cl, by 22%), so it's only loosely called whole.", "D3's coefficients for Mo switch near these structures, by a step of about 0.11 eV for each such atom, so HSE06-D3(BJ)'s values are less sure."]}}}, "inhibitor_on_the_clean_surfaces": {"Mo(110)": {"cell": "1.12 nm², 64 atoms before the gas, 3×3 k-points and 510 eV", "whole_molecule": {"held_by": "10 bonds between its C and the face's Mo and 1 bond between its N and the face's Mo", "shortest_distances_Å": {"its C to the face's Mo": 2.2}, "its_most_stretched_bond": "C–C, by 5%", "bader_charge_of_the_bound_molecule_e": -0.97, "binding_energy_eV": {"r²SCAN+rVV10": -3.47, "rev-vdW-DF2": -3.16, "optB88-vdW": -2.94, "spread": "0.53 eV (15%)"}, "vibrations": "calculated", "desorption": {"log10_prefactor_per_second_at_400_C": 18.8, "log10_rate_constant_per_second": {"r²SCAN+rVV10": [-14.3, -6.9, -2.2], "rev-vdW-DF2": [-11.3, -4.6, -0.3], "optB88-vdW": [-9.2, -2.9, 1.0], "spread": [5.1, 4.0, 3.2]}}}, "fastest_reaction_by_r²SCAN+rVV10_at_400_C": {"equation": "aniline → NHPh* + H*, by N–H scission", "doubts": ["Some of these results are doubtful; see the notes after them."], "sort": "scission of its N–H bond", "lengths_at_its_top_Å": {"N–H, parting": 1.4}, "bader_charge_of_the_gas's_atoms_at_its_end_e": -1.69, "barrier_eV": {"r²SCAN+rVV10": 0.92, "rev-vdW-DF2": 0.9, "optB88-vdW": 0.92, "spread": "0.02 eV (2%)"}, "top_eV": {"r²SCAN+rVV10": -2.55, "rev-vdW-DF2": -2.26, "optB88-vdW": -2.02, "spread": "0.53 eV (21%)"}, "reaction_energy_eV": {"r²SCAN+rVV10": -3.72, "rev-vdW-DF2": -3.34, "optB88-vdW": -3.16, "spread": "0.56 eV (15%)"}, "vibrations": "calculated", "log10_prefactor_per_second_at_400_C": 13.5, "notes_on_the_results": {"doubts": ["By r²SCAN+rVV10 at 400 °C its H could return within a second, so its rate holds only if that H is carried off.", "Its reaction energy is that of a lower form of the product, to which no way was calculated."]}}, "log10_rate_of_the_fastest_reaction_per_site_per_second": {"r²SCAN+rVV10": [5.3, 5.3, 5.3], "rev-vdW-DF2": [5.3, 5.3, 5.3], "optB88-vdW": [5.3, 5.3, 5.3], "spread": [0.0, 0.0, 0.0]}, "other_reactions": [{"equation": "aniline → C₆H₆N* + H*, by C–H scission", "r²SCAN+rVV10": {"reaction_energy_eV": -3.48}}]}, "nitrided HfO₂": {"cell": "1.06 nm², 128 atoms before the gas, 1×1 k-points and 540 eV", "whole_molecule": {"held_by": "1 bond between its N and the face's Hf and 1 hydrogen bond between its H and the face's O", "shortest_distances_Å": {"its N to the face's Hf": 2.55, "its H to the face's O": 2.04}, "bader_charge_of_the_bound_molecule_e": 0.04, "binding_energy_eV": {"r²SCAN+rVV10": -1.02, "rev-vdW-DF2": -0.82, "optB88-vdW": -0.99, "HSE06-D3(BJ)": -1.09, "ωB97M-V": -1.11, "spread": "0.29 eV (28%)"}, "vibrations": "calculated", "desorption": {"log10_prefactor_per_second_at_400_C": 17.6, "log10_rate_constant_per_second": {"r²SCAN+rVV10": [9.2, 11.1, 12.2], "rev-vdW-DF2": [11.1, 12.5, "at once"], "optB88-vdW": [9.5, 11.3, 12.4], "HSE06-D3(BJ)": [8.5, 10.5, 11.8], "ωB97M-V": [8.3, 10.4, 11.7], "spread": [2.8, 2.1, null]}}}, "fastest_reaction_by_r²SCAN+rVV10_at_400_C": {"equation": "NH₂* + aniline → NHPh* + NH₃", "doubts": ["Its top is the highest structure on the lowest way through all that DFT's search calculated, and may be no true saddle.", "Some of these results are doubtful; see the notes after them."], "sort": "condensation of its N–H with the face's N–H group", "lengths_at_its_top_Å": {"N–H, parting": 1.39, "H–N, forming": 1.23, "Hf–N, forming": 2.32}, "barrier_eV": {"r²SCAN+rVV10": 0.84, "rev-vdW-DF2": 0.8, "optB88-vdW": 0.84, "HSE06-D3(BJ)": 0.87, "ωB97M-V": 1.01, "spread": "0.21 eV (25%)"}, "top_eV": {"r²SCAN+rVV10": -0.18, "rev-vdW-DF2": -0.03, "optB88-vdW": -0.15, "HSE06-D3(BJ)": -0.23, "ωB97M-V": -0.1, "spread": "0.20 eV (111%)"}, "the_same_with_the_product_settled_to_a_lower_form_which_the_rates_do_not_use_eV": {"r²SCAN+rVV10": -0.03, "rev-vdW-DF2": 0.01, "optB88-vdW": -0.08, "HSE06-D3(BJ)": -0.16, "ωB97M-V": -0.08, "spread": "0.17 eV"}, "vibrations": "calculated", "log10_prefactor_per_second_at_400_C": 13.1, "notes_on_the_results": {"doubts": ["An approximate top stands in for its transition state, so its rate is rough."]}}, "log10_rate_of_the_fastest_reaction_per_site_per_second": {"rev-vdW-DF2": [0.9, 0.8, 0.8], "optB88-vdW": [2.1, 1.5], "HSE06-D3(BJ)": [2.8, 2.0], "ωB97M-V": [1.5, 1.3, 1.2]}, "other_reactions": [{"equation": "aniline → NHPh* + H*, by N–H scission", "r²SCAN+rVV10": {"reaction_energy_eV": -0.46}, "notes_on_the_results": {"doubts": ["At 400 °C its product mostly falls back."]}}]}}, "inhibitor_layers": {"Mo(110)": {"form": "a layer of C₆H₆N from aniline, held by N–Mo and C–Mo bonds (aniline → C₆H₆N* + ½ H₂)", "molecules_in_the_cell": 4, "molecules_per_nm2": 2.6, "height_Å": 2.8, "bonds_to_the_face": {"N–Mo": {"for_each_molecule": 2.2, "mean_Å": 2.29}, "C–Mo": {"for_each_molecule": 9.5, "mean_Å": 2.43}}, "share_of_the_face_hidden_from_above": 0.93, "widest_opening_from_above_Å": 1.1, "widest_opening_with_one_missing_Å": 4.7, "energy_of_adding_the_first_eV": {"r²SCAN+rVV10": -3.3, "rev-vdW-DF2": -3.06, "optB88-vdW": -2.84, "spread": "0.46 eV (14%)"}, "loss_by_H₂": {"equation": "C₆H₆N* + H₂ → aniline + H*", "doubts": ["Some of these results are doubtful; see the notes after them."], "top_eV": {"r²SCAN+rVV10": 1.12, "rev-vdW-DF2": 1.14, "optB88-vdW": 1.23, "spread": "0.11 eV (10%)"}, "note": "In r²SCAN+rVV10 its top is crossed far faster than this, and the rate is set by the escape of what leaves.", "reaction_energy_with_the_by_product_adsorbed_eV": {"r²SCAN+rVV10": -0.27, "rev-vdW-DF2": -0.11, "optB88-vdW": -0.04, "spread": "0.23 eV (85%)"}, "reaction_energy_with_the_by_product_in_the_gas_eV": {"r²SCAN+rVV10": 2.42, "rev-vdW-DF2": 2.2, "optB88-vdW": 2.02, "spread": "0.40 eV (17%)"}, "the_same_with_the_product_settled_to_a_lower_form_which_the_rates_do_not_use_eV": {"r²SCAN+rVV10": 2.03, "rev-vdW-DF2": 1.83, "optB88-vdW": 1.66, "spread": "0.37 eV (18%)"}, "vibrations": "calculated", "notes_on_the_results": {"doubts": ["A stretch of its way has no located saddle, and a higher one may lie there.", "One of its bonds parts where no saddle was located, so its saddle is that of another stage.", "The layer is crowded, in that its weakest molecule gains 0.5 eV less than a lone one in r²SCAN+rVV10. Any one molecule's loss can relieve that, so a fast loss may only thin the layer."]}}}, "nitrided HfO₂": {"form": "a layer of C₆H₆N from aniline, held by N–Hf bonds, in place of some of the face's NH₂ (aniline + NH₂* → C₆H₆N* + NH₃)", "molecules_in_the_cell": 4, "molecules_per_nm2": 3.8, "height_Å": 5.1, "bonds_to_the_face": {"N–Hf": {"for_each_molecule": 2.0, "mean_Å": 2.28}}, "share_of_the_face_hidden_from_above": 0.88, "widest_opening_from_above_Å": 0.9, "widest_opening_with_one_missing_Å": 4.9, "face's_protons_left_in_the_cell": {"O–H": 4}, "energy_of_adding_the_first_eV": {"r²SCAN+rVV10": -0.04, "rev-vdW-DF2": 0.01, "optB88-vdW": -0.08, "HSE06-D3(BJ)": -0.16, "ωB97M-V": -0.08, "spread": "0.17 eV"}, "loss_by_heat": {"equation": "C₆H₆N* + H* → aniline", "top_eV": {"r²SCAN+rVV10": 0.87, "rev-vdW-DF2": 0.77, "optB88-vdW": 0.76, "HSE06-D3(BJ)": 0.9, "ωB97M-V": 0.93, "spread": "0.17 eV (20%)"}, "note": "In r²SCAN+rVV10 its top is crossed far faster than this, and the rate is set by the escape of what leaves.", "reaction_energy_with_the_by_product_adsorbed_eV": {"r²SCAN+rVV10": 0.03, "rev-vdW-DF2": -0.06, "optB88-vdW": -0.12, "HSE06-D3(BJ)": 0.1, "ωB97M-V": -0.03, "spread": "0.22 eV"}, "reaction_energy_with_the_by_product_in_the_gas_eV": {"r²SCAN+rVV10": 1.73, "rev-vdW-DF2": 1.43, "optB88-vdW": 1.64, "HSE06-D3(BJ)": 1.88, "ωB97M-V": 1.82, "spread": "0.45 eV (26%)"}, "vibrations": "calculated", "log10_rate_per_molecule_per_second": {"r²SCAN+rVV10": [5.7, 7.8], "rev-vdW-DF2": [4.7, 7.5, 9.1], "optB88-vdW": [2.1, 5.6, 7.8], "HSE06-D3(BJ)": [1.0, 4.8, 7.1], "ωB97M-V": [1.1, 4.8, 7.1]}}}}, "precursor_on_a_full_layer": {"Mo(110)": {"cell": "1.54 nm², with 140 atoms in the slab and its layer, 2×2 k-points and a cutoff of 510 eV", "doubts": ["Some of these results are doubtful; see the notes after them."], "whole_molecule": {"held_by": "the charge that it has traded with the surface, with hydrogen bonding of its Cl to an inhibitor's H", "shortest_distances_Å": {"its Cl to an inhibitor's H": 2.27}, "height_of_its_Mo_above_the_undisturbed_layer's_highest_heavy_atom_Å": 3.3, "bader_charge_of_the_bound_molecule_e": -0.88, "binding_energy_eV": {"r²SCAN+rVV10": -2.32, "rev-vdW-DF2": -1.84, "optB88-vdW": -2.09, "spread": "0.48 eV (21%)"}, "vibrations": "estimated", "desorption": {"log10_prefactor_per_second_at_400_C": 16.8, "log10_rate_constant_per_second": {"r²SCAN+rVV10": [0.6, 3.5], "rev-vdW-DF2": [0.5, 6.4], "optB88-vdW": [-2.0, 4.9]}}}, "fastest_reaction_by_r²SCAN+rVV10_at_400_C": {"equation": "[C₆H₅N]H* + MoCl₅ → [C₆H₅N]MoCl₄* + HCl, where the inhibitor's group is in square brackets", "sort": "an attack at the inhibitor's own N–H", "lengths_at_its_top_Å": {"N–H, parting": 1.53, "H–Cl, forming": 1.43, "Mo–N, forming": 1.88}, "barrier_eV": {"r²SCAN+rVV10": 1.76, "rev-vdW-DF2": 1.5, "optB88-vdW": 1.49, "spread": "0.27 eV (15%)"}, "reaction_energy_with_the_by_product_in_the_gas_eV": {"r²SCAN+rVV10": -0.73, "rev-vdW-DF2": -0.54, "optB88-vdW": -0.74, "spread": "0.20 eV (27%)"}, "desorption_barrier_of_the_by_product_eV": {"r²SCAN+rVV10": 0.6, "optB88-vdW": 0.63}, "vibrations": "estimated", "log10_prefactor_per_second_at_400_C": 12.0}, "note_on_the_rates": "They take the molecule to wait as the bound ion, whose coverage isn't known. An empty site's rate, which is an upper limit, has a log10 of 2.3 at 400 °C in r²SCAN+rVV10.", "log10_rate_of_the_fastest_reaction_per_site_per_second": {"r²SCAN+rVV10": [-1.2, 1.1], "rev-vdW-DF2": [-2.4, 0.5, 0.4], "optB88-vdW": [0.9, 2.0]}, "notes_on_the_results": {"doubts": ["The bound precursor is partly or wholly an ion, with no bond to the face or the layer. Such ions repel, so this binding holds only for about one to a cell, and doesn't show that they would fill the sites. No hybrid checked that transfer of charge, which semilocal functionals tend to overstate."]}}, "nitrided HfO₂": {"note": "These take the layer as given, though r²SCAN+rVV10 doesn't show it to stay at 250 or 400 or 550 °C.", "cell": "1.06 nm², with 168 atoms in the slab and its layer, 1×1 k-points and a cutoff of 540 eV", "doubts": ["Some of these results are doubtful; see the notes after them."], "not_searched": ["The layer leaves no site for exchange of its Cl with the face's N–H.", "The clean face's reaction MoCl₅ → MoCl₄* + Cl* wasn't searched here."], "whole_molecule": {"held_by": "no bond or hydrogen bond, going by distances", "shortest_distances_Å": {"its Cl to an inhibitor's C": 3.26}, "height_of_its_Mo_above_the_undisturbed_layer's_highest_heavy_atom_Å": 2.5, "bader_charge_of_the_bound_molecule_e": -0.17, "binding_energy_eV": {"rev-vdW-DF2": -0.47, "optB88-vdW": -0.66, "HSE06-D3(BJ)": -0.64}, "vibrations": "estimated", "desorption": {"log10_rate_constant_per_second": {"r²SCAN+rVV10": [12.4, "at once", "at once"], "rev-vdW-DF2": ["at once", "at once", "at once"], "optB88-vdW": [11.6, 12.7, "at once"], "HSE06-D3(BJ)": [11.8, 12.9, "at once"]}}}, "fastest_reaction_by_r²SCAN+rVV10_at_400_C": {"equation": "[C₆H₆N]* + MoCl₅ → Cl* + [C₆H₆N]MoCl₄, where the inhibitor's group is in square brackets", "doubts": ["Some of these results are doubtful; see the notes after them."], "sort": "an attack at the N that anchors the inhibitor, with a ligand going to the face's Hf", "lengths_at_its_top_Å": {"Mo–Cl, parting": 2.43, "Mo–N, forming": 2.86, "Cl–Hf, forming": 5.52}, "barrier_eV": {"r²SCAN+rVV10": 1.58, "rev-vdW-DF2": 1.8, "optB88-vdW": 1.66, "HSE06-D3(BJ)": 1.73, "spread": "0.22 eV (14%)"}, "reaction_energy_with_the_by_product_in_the_gas_eV": {"r²SCAN+rVV10": -0.41, "rev-vdW-DF2": -0.4, "optB88-vdW": -0.23, "HSE06-D3(BJ)": -0.35, "spread": "0.18 eV (44%)"}, "vibrations": "estimated", "log10_prefactor_per_second_at_400_C": 12.4, "notes_on_the_results": {"doubts": ["Its saddle wasn't followed down to the reactants and the products.", "The surface without what leaves was built afresh from the undisturbed layer, which gave a lower form than the search's own. No path to that form was searched.", "In that form its ligand is on a like atom near the one that its path reached.", "Other bonds changed too, or an inhibitor was pushed up, and the energies include that."]}}, "log10_rate_of_the_fastest_reaction_per_site_per_second": {"r²SCAN+rVV10": [-11.7, -9.2, -7.5], "rev-vdW-DF2": [-14.7, -11.6, -9.5], "optB88-vdW": [-11.6, -9.1, -7.5], "HSE06-D3(BJ)": [-12.4, -9.8, -8.0], "spread": [3.1, 2.5, 2.0]}, "notes_on_the_results": {"doubts": ["D3's coefficients for Mo switch near these structures, by a step of about 0.11 eV for each such atom, so HSE06-D3(BJ)'s values are less sure."]}}}, "precursor_on_a_layer_with_one_molecule_missing": {"Mo(110)": {"cell": "1.54 nm², with 127 atoms in the slab and its layer, 2×2 k-points and a cutoff of 510 eV", "not_searched": ["No further reaction was searched, since in the learned potential the precursor reacts freely with the face itself."], "whole_molecule": {"held_by": "bonding of its Mo to the face's Mo and bonding of its Cl to the face's Mo", "shortest_distances_Å": {"its Cl to the face's Mo": 2.48, "its Mo to the face's Mo": 2.53}, "height_of_its_Mo_above_the_undisturbed_layer's_highest_heavy_atom_Å": -0.2, "bader_charge_of_the_bound_molecule_e": -2.05, "binding_energy_eV": {"r²SCAN+rVV10": -6.45, "rev-vdW-DF2": -5.9, "optB88-vdW": -5.85, "spread": "0.60 eV (9%)"}, "vibrations": "estimated", "desorption": {"log10_prefactor_per_second_at_400_C": 18.1, "log10_rate_constant_per_second": {"r²SCAN+rVV10": [-42.8, -29.2, -20.6], "rev-vdW-DF2": [-37.5, -25.1, -17.2], "optB88-vdW": [-37.0, -24.7, -16.9], "spread": [5.8, 4.5, 3.7]}}}, "fastest_reaction_by_r²SCAN+rVV10_at_400_C": {"equation": "MoCl₅ → MoCl₄* + Cl*", "doubts": ["Some of these results are doubtful; see the notes after them."], "sort": "scission of its Mo–Cl bond", "reaction_energy_eV": {"r²SCAN+rVV10": -6.49, "rev-vdW-DF2": -5.87, "optB88-vdW": -5.77, "spread": "0.72 eV (11%)"}, "vibrations": "from the clean face and estimated", "notes_on_the_results": {"doubts": ["No barrier was found on the path to its product, so its rate is an upper limit.", "That nothing hinders its way from the gas is the learned potential's finding alone."]}}, "log10_rate_of_the_fastest_reaction_per_site_per_second": {"r²SCAN+rVV10": [4.0], "rev-vdW-DF2": [4.0], "optB88-vdW": [4.0]}}, "nitrided HfO₂": {"note": "These take the layer as given, though r²SCAN+rVV10 doesn't show it to stay at 250 or 400 or 550 °C.", "cell": "1.06 nm², with 158 atoms in the slab and its layer, 1×1 k-points and a cutoff of 540 eV", "doubts": ["Some of these results are doubtful; see the notes after them."], "not_searched": ["The clean face's reaction MoCl₅ → MoCl₄* + Cl* wasn't searched here."], "whole_molecule": {"held_by": "bonding of its Cl to the face's Hf and hydrogen bonding of its Cl to an inhibitor's H", "shortest_distances_Å": {"its Cl to an inhibitor's H": 2.52, "its Cl to the face's Hf": 2.77}, "height_of_its_Mo_above_the_undisturbed_layer's_highest_heavy_atom_Å": -0.7, "bader_charge_of_the_bound_molecule_e": -0.62, "binding_energy_eV": {"r²SCAN+rVV10": -1.32, "rev-vdW-DF2": -0.97, "optB88-vdW": -1.35, "HSE06-D3(BJ)": -1.62, "spread": "0.65 eV (49%)"}, "vibrations": "estimated", "desorption": {"log10_prefactor_per_second_at_400_C": 19.1, "log10_rate_constant_per_second": {"r²SCAN+rVV10": [6.9, 9.6, 11.3], "rev-vdW-DF2": [10.3, 12.2, "at once"], "optB88-vdW": [6.6, 9.4, 11.2], "HSE06-D3(BJ)": [4.0, 7.4, 9.5], "spread": [6.3, 4.8, null]}}}, "fastest_reaction_by_r²SCAN+rVV10_at_400_C": {"equation": "[C₆H₆N]* + MoCl₅ → Cl* + [C₆H₆N]MoCl₄, where the inhibitor's group is in square brackets", "doubts": ["Some of these results are doubtful; see the notes after them."], "sort": "an attack at the N that anchors the inhibitor, with a ligand going to the face's Hf", "lengths_at_its_top_Å": {"Mo–Cl, parting": 2.37, "Mo–N, forming": 3.02, "Cl–Hf, forming": 2.81}, "barrier_eV": {"r²SCAN+rVV10": 0.49, "rev-vdW-DF2": 0.59, "optB88-vdW": 0.56, "HSE06-D3(BJ)": 0.43, "spread": "0.16 eV (33%)"}, "top_eV": {"r²SCAN+rVV10": -0.83, "rev-vdW-DF2": -0.38, "optB88-vdW": -0.79, "HSE06-D3(BJ)": -1.19, "spread": "0.81 eV (98%)"}, "reaction_energy_with_the_by_product_in_the_gas_eV": {"r²SCAN+rVV10": -0.54, "rev-vdW-DF2": -0.53, "optB88-vdW": -0.4, "HSE06-D3(BJ)": -0.49, "spread": "0.14 eV (26%)"}, "vibrations": "calculated and estimated", "log10_prefactor_per_second_at_400_C": 14.2, "notes_on_the_results": {"doubts": ["Its saddle wasn't followed down to the reactants and the products.", "The surface without what leaves was built afresh from the undisturbed layer, which gave a lower form than the search's own. No path to that form was searched.", "Other bonds changed too, or an inhibitor was pushed up, and the energies include that."]}}, "log10_rate_of_the_fastest_reaction_per_site_per_second": {"r²SCAN+rVV10": [3.9, 3.3], "rev-vdW-DF2": [2.5, 1.2], "optB88-vdW": [3.9, 3.3], "HSE06-D3(BJ)": [4.0]}, "other_reactions": [{"equation": "O–H* + MoCl₅ → O–MoCl₄* + HCl, where the product has changes beyond this equation (with the last product in the gas, 1 more Cl parted from the Mo)", "doubts": ["Some of these results are doubtful; see the notes after them."], "r²SCAN+rVV10": {"reaction_energy_with_the_by_product_in_the_gas_eV": -1.26}, "notes_on_the_results": {"doubts": ["Its saddle wasn't followed down to the reactants and the products.", "Other bonds changed too, or an inhibitor was pushed up, and the energies include that."]}}, {"equation": "N–H* + MoCl₅ → N–MoCl₄* + HCl", "doubts": ["Some of these results are doubtful; see the notes after them."], "r²SCAN+rVV10": {"top_eV": -0.83, "reaction_energy_with_the_by_product_in_the_gas_eV": -0.62}, "notes_on_the_results": {"doubts": ["Its saddle wasn't followed down to the reactants and the products.", "In the learned potential its products didn't keep the equation's bonds while they lay together on the surface, so only their energy apart is given."]}}], "notes_on_the_results": {"doubts": ["D3's coefficients for Mo switch near these structures, by a step of about 0.13 eV for each such atom, so HSE06-D3(BJ)'s values are less sure."]}}}, "comparison": {"about": "These are calculated steps on ideal slabs, and no forecast of whether or where a film grows, even where the methods agree. A rule that we built on such steps called 22 of 50 published cases of selective deposition rightly (44%), where always saying “no selectivity” gets 25. What follows comes from the same states as the rates above. The precursor's uptake is how often an empty site gains it for at least a second. Where the bound molecule stays that long, every collision is assumed to count, less any that a calculated saddle before that state turns back. Otherwise it's the collisions times the chance of its likeliest reaction that leaves its central atom there. It has a range where a product can fall back or carry that atom off, or where the whole molecule, if it ignored its neighbours, would fill most sites but leaves within a second, as the further step that uses that state up takes a second or no time. Where r²SCAN+rVV10 has a by-product leave within that second, its calculated exit is the further step, and gives no range. By our own criterion the inhibitor stays where a lone molecule takes the layer's form within 100 s at 100 Pa, and then can't return to the gas within a second. A form that loses an H to a metal, or an acidic one to a bare metallic nitride's N or a metal's adsorbed O (whose hop to the metal is assumed), stays instead unless it's over 0.2 eV uphill in free energy, with that H adsorbed or gone as H₂ at 0.1 Pa, and always where we lack the H's energy. The layer is then taken to be complete, unless heat removes one of its molecules, or takes one over the top of a scission on a metal (other than a β hydrogen's), within a second, which may only thin it, and the precursor then has no rate. Nor has it where a form that wouldn't last crosses such a top, or loses one of two fragments other than H, sooner than it returns to the gas. Otherwise, where no form stays the surface is taken to be clean, though a few molecules may still break there, and where only another form does, whose layer wasn't calculated, the precursor has no rate. A layer is full by our own cut-off on what a further molecule gains, and a missing molecule's site is as it was before the inhibitor came. Further bonds, cross-links and reactions of a molecule's leftover ligands are left out, and only a few sorts of loss were searched. A form that has given off a by-product is assumed not to return, though on a hydroxylated oxide it might, by taking a neighbouring OH's proton.", "the_inhibitor's_fate": {"Mo(110)": {"note": "These leave out its decomposition, which has no calculated rate.", "r²SCAN+rVV10": ["stays unless it decomposes", "stays unless it decomposes", "stays unless it decomposes"], "rev-vdW-DF2": ["stays unless it decomposes", "stays unless it decomposes", "stays unless it decomposes"], "optB88-vdW": ["stays unless it decomposes", "stays unless it decomposes", "stays unless it decomposes"]}, "nitrided HfO₂": {"r²SCAN+rVV10": ["thins or decomposes", "thins or decomposes", "thins or decomposes"], "rev-vdW-DF2": ["thins or decomposes", "thins or decomposes", "thins or decomposes"], "optB88-vdW": ["thins or decomposes", "thins or decomposes", "thins or decomposes"], "HSE06-D3(BJ)": ["thins or decomposes", "thins or decomposes", "thins or decomposes"], "ωB97M-V": ["thins or decomposes", "thins or decomposes", "thins or decomposes"]}}, "log10_of_the_precursor's_uptake_on_Mo(110)_over_that_on_nitrided HfO₂": {"without the inhibitor": {"r²SCAN+rVV10": [0.0, 0.0, 0.0], "rev-vdW-DF2": [0.0, 0.0, 0.1], "optB88-vdW": [0.0, 0.0, 0.0], "spread": [0.0, 0.0, 0.1]}}, "at_400_C": {"the inhibitor": "By r²SCAN+rVV10, on Mo(110) the inhibitor stays unless it decomposes, and on nitrided HfO₂ it thins or decomposes. On Mo(110) no rate is given for the layer's loss by heat. On nitrided HfO₂ the inhibitor's own barrier is rough, as its top is no saddle. On nitrided HfO₂ heat removes a better-held molecule of the layer in about 10^-6 s (C₆H₆N* + H* → aniline, +1.7 eV). What that leaves can differ from the calculated gap. The film's own surface is like Mo(110), so in this model further doses of the inhibitor would fare on the film as they do there.", "without the inhibitor": "By r²SCAN+rVV10, on Mo(110) the precursor binds by 6.8 eV and stays, and is assumed to be taken up at every collision, which is an upper limit, as any barrier on its way in is left out. On nitrided HfO₂ the precursor is taken up by reacting (O–H* + MoCl₅ → O–MoCl₄* + HCl), at about 10^4 s⁻¹. Its calculated uptake is within tenfold on the two by all 3 methods. It's over 1 s⁻¹ on both by all 3 methods."}}, "run_times": {"about": "Measured hours of all the calculations that this pair draws on, most of which other records share. A card is a GPU.", "programs": ["dft", "dft", "PET-MAD-S 1.6.0", "simple-dftd3 1.7"], "r²SCAN+rVV10": {"core_hours": 1921.91, "card_hours": 0.94}, "rev-vdW-DF2": {"core_hours": 139.39}, "optB88-vdW": {"core_hours": 138.15}, "HSE06-D3(BJ)": {"core_hours": 282.55}, "ωB97M-V": {"core_hours": 236.52}, "searches, and other runs": {"core_hours": 514.75, "card_hours": 0.36}}}